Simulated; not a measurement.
{"material": "Fm-3m Cu(111) on I4₁md TaP(103)", "family": "joints between two conductors", "design": {"substrate": "TaP", "film": "Cu", "fit": 1}, "method": "One abrupt interface between two stoichiometric slabs in vacuum, at 0 K, with the film strained to the substrate. Indices are on the axes of each space group's standard setting. Each crystal was relaxed beforehand in r²SCAN+rVV10 in VASP. The learned potential PET-MAD ranked its faces and endings, and with D3 chose the arrangement, and but for magnetic metals and some other magnets set the film's thinning and inner displacements and each slab's far face, which DFT holds as they are. r²SCAN+rVV10 in our DFT code (PAW, 480 eV, dipole correction) relaxed up to 6 Å on each side of the interface, and the same atoms of each slab alone, for up to three pairs of endings. The values are those of the pair with the highest work of separation less the cost of its two cuts, which is the potential's less what the bare slabs gain in DFT.", "check_against_measurements": {"summary": "The works were compared with published values for 30 pairs. The 6 pairs of solid elements, whose values rest on estimated surface energies, were 0.27 J/m² off (root mean square), but the 24 of a metal on a carbide, nitride or boride, mostly measured as liquid drops and then raised by 28% (the median by which the solid metals' calculated surface energies exceed their liquids' measured surface tensions), were 1.3 J/m² too high on average, and their differences hardly beat predicting none (1.15 against 1.26 J/m²). The work functions of 41 faces, nearly all of elements, were 0.31 eV off, and 0.11 eV too low on average. Works between other compounds, and the distance, are unchecked. About a fifth of the library was added after this comparison: most of its magnets, ordered alloys and semimetals, every crystal of over 24 atoms, and those with Pr, Nd or a noble gas.", "properties": {"work of separation": {"bar": "missed, with an error in a change of 1.18 J/m², against a bar of 0.45 and 1.44 for predicting no change", "least_change_taken_as_resolved": "1.45 J/m²"}, "contact potential": {"bar": "missed, with an error in a change of 0.41 eV, against a bar of 0.30 and 0.82 for predicting no change", "least_change_taken_as_resolved": "0.45 eV"}}}, "warnings": ["Nothing tests how far the two crystals would react in time, or whether this interface could be grown. Other faces, endings or oxygen contents can give very different values."], "caution": "Some of these results are doubtful; see the notes after them.", "substrate": {"formula": "TaP", "space_group": "I4_1md", "lattice_lengths_A": [3.318, 3.318, 11.35], "face": "(103)", "cells_in_the_ending": 1, "outer_planes_before_relaxing": "P, TaP at 0.6 Å, Ta at 1.2 Å, P at 2.5 Å", "on_the_relaxed_bare_face": "each element's outermost atom lies at a depth of 0.0 Å for P and 0.8 Å for Ta", "bare_work_function_eV": 4.96}, "film": {"formula": "Cu", "space_group": "Fm-3m", "lattice_lengths_A": [3.569, 3.569, 3.569], "face": "(111)", "cells_in_the_ending": 1, "outer_planes_before_relaxing": "Cu, Cu at 2.1 Å", "note": "The lattice lengths are the unstrained crystal's, and the bare levels the strained film's.", "bare_work_function_eV": 4.92}, "fit": "9 cells of Cu(111) on 2 of TaP(103), with [1-32] along [010], in 50.1 Å² and 94 atoms; the film is strained by +2.4% and −1.5% in the plane and −0.1% along its normal", "values": {"work_of_separation_J_per_m2": 2.89, "shortest_distance_across_A": 2.22, "contact_potential_eV": -0.05}, "standard_errors": {}, "definitions": {"work_of_separation_J_per_m2": "The energy to part the interface into two relaxed slabs, with the film still strained.", "shortest_distance_across_A": "The shortest distance between an atom of the substrate and one of the film.", "contact_potential_eV": "The film's work function less the substrate's, on the bare faces that join."}, "search": ["the learned potential PET-MAD, with D3's dispersion, relaxed 32 placings, and has a work of separation of 3.25 J/m² for this one", "TaP ends, before relaxing and in one cell of its face, in P, TaP at 0.6 Å, Ta at 1.2 Å, P at 2.5 Å"], "other_endings": [], "bonding": "shortest distance across 2.22 Å (Cu–P, the film's atom first); contacts within 1.17 times their covalent radii and 0.7 Å of both atoms' shortest: Cu–P 24.0 per nm² at 2.22–2.79 Å, Cu–Ta 14.0 per nm² at 2.60–3.00 Å", "structure": {"cell_A": [[-6.635, 0.0, 0.0], [-1.659, -7.548, 0.0], [0.0, 0.0, 35.84]], "symbols": "Ta Ta P P Ta Ta P P Ta Ta P P Ta Ta P P Ta Ta P P Ta Ta P P Ta Ta P P Ta Ta P P Ta Ta P P Ta Ta P P Cu Cu Cu Cu Cu Cu Cu Cu Cu Cu Cu Cu Cu Cu Cu Cu Cu Cu Cu Cu Cu Cu Cu Cu Cu Cu Cu Cu Cu Cu Cu Cu Cu Cu Cu Cu Cu Cu Cu Cu Cu Cu Cu Cu Cu Cu Cu Cu Cu Cu Cu Cu Cu Cu", "substrate_atoms": 40, "positions_from_the_learned_potential_A": [[-3.32, -5.32, 6.79], [-3.32, -1.98, 7.15], [-4.98, -7.17, 6.6], [-4.98, -3.71, 7.54], [-3.32, -7.4, 8.72], [-3.32, -4.2, 9.46], [-3.32, -1.64, 9.51], [-4.98, -6.03, 10.09], [-4.98, -2.08, 11.34], [-3.32, -6.4, 11.96], [-3.32, -3.88, 11.96], [-3.32, -0.65, 12.59], [-4.98, -4.3, 13.81], [-4.98, -1.05, 14.47], [-3.31, -6.1, 14.45], [-3.32, -2.85, 15.0], [-4.97, -6.53, 16.31], [-5.0, -3.29, 16.78], [-4.91, -0.8, 17.01], [-3.31, -5.01, 17.37], [-6.64, -5.32, 6.79], [-6.64, -1.98, 7.15], [-1.66, -7.17, 6.6], [-1.66, -3.71, 7.54], [-6.63, -7.4, 8.72], [-6.64, -4.2, 9.46], [-6.64, -1.64, 9.51], [-1.66, -6.03, 10.09], [-1.66, -2.08, 11.34], [-6.64, -6.4, 11.96], [-6.64, -3.88, 11.96], [-6.64, -0.65, 12.59], [-1.66, -4.3, 13.81], [-1.66, -1.06, 14.47], [-6.63, -6.1, 14.45], [-6.64, -2.84, 15.0], [-1.64, -6.56, 16.32], [-1.67, -3.25, 16.79], [-1.65, -0.77, 17.01], [-6.65, -5.0, 17.4], [-1.43, -4.53, 29.24], [-1.84, -3.12, 27.23], [-7.03, -3.39, 25.2], [-1.34, -4.5, 23.18], [-1.69, -3.06, 21.19], [-6.85, -3.37, 19.13], [-1.99, -7.04, 29.24], [-2.39, -5.63, 27.23], [-7.59, -5.91, 25.2], [-1.88, -7.02, 23.17], [-2.31, -5.62, 21.18], [-7.57, -5.95, 19.21], [-3.83, -5.36, 29.24], [-4.23, -3.96, 27.23], [-2.79, -4.23, 25.2], [-3.75, -5.34, 23.18], [-4.17, -3.92, 21.19], [-2.67, -4.09, 19.29], [-0.88, -2.01, 29.24], [-1.28, -0.6, 27.23], [-6.48, -0.87, 25.2], [-0.78, -1.95, 23.17], [-1.14, -0.55, 21.06], [-6.41, -0.89, 18.78], [-2.72, -0.33, 29.24], [-4.79, -6.47, 27.23], [-3.35, -6.74, 25.2], [-2.61, -0.29, 23.16], [-4.67, -6.46, 21.09], [-3.25, -6.76, 18.95], [-6.23, -6.2, 29.24], [-6.63, -4.79, 27.23], [-5.19, -5.07, 25.2], [-6.13, -6.19, 23.16], [-6.53, -4.79, 21.16], [-5.03, -5.05, 19.08], [-3.28, -2.85, 29.24], [-3.68, -1.44, 27.23], [-2.24, -1.71, 25.2], [-3.18, -2.82, 23.18], [-3.53, -1.39, 21.16], [-2.1, -1.72, 19.09], [-5.12, -1.17, 29.24], [-7.18, -7.31, 27.23], [-4.08, -0.03, 25.2], [-5.01, -1.15, 23.17], [-7.07, -7.34, 21.12], [-5.62, -7.54, 19.04], [-5.67, -3.69, 29.24], [-6.08, -2.28, 27.23], [-4.64, -2.55, 25.2], [-5.6, -3.65, 23.18], [-5.97, -2.22, 21.13], [-4.49, -2.43, 19.17]], "relaxed_positions_A": [[-3.32, -5.32, 6.79], [-3.32, -1.98, 7.15], [-4.98, -7.17, 6.6], [-4.98, -3.71, 7.54], [-3.32, -7.4, 8.72], [-3.32, -4.2, 9.46], [-3.32, -1.64, 9.51], [-4.98, -6.03, 10.09], [-4.98, -2.08, 11.34], [-3.32, -6.4, 11.96], [-3.32, -3.88, 11.96], [-3.32, -0.65, 12.59], [-4.97, -4.28, 13.82], [-4.97, -1.04, 14.48], [-3.31, -6.09, 14.47], [-3.32, -2.84, 15.03], [-4.97, -6.49, 16.34], [-4.99, -3.26, 16.85], [-4.91, -0.74, 17.04], [-3.31, -4.97, 17.38], [-6.64, -5.32, 6.79], [-6.64, -1.98, 7.15], [-1.66, -7.17, 6.6], [-1.66, -3.71, 7.54], [-6.63, -7.4, 8.72], [-6.64, -4.2, 9.46], [-6.64, -1.64, 9.51], [-1.66, -6.03, 10.09], [-1.66, -2.08, 11.34], [-6.64, -6.4, 11.96], [-6.64, -3.88, 11.96], [-6.64, -0.65, 12.59], [-1.66, -4.28, 13.82], [-1.66, -1.05, 14.48], [-6.63, -6.09, 14.46], [-6.63, -2.84, 15.02], [-1.64, -6.53, 16.34], [-1.65, -3.24, 16.84], [-1.66, -0.73, 17.05], [-6.65, -4.97, 17.42], [-1.49, -4.51, 29.34], [-1.89, -3.1, 27.32], [-7.09, -3.37, 25.29], [-1.38, -4.49, 23.26], [-1.72, -3.05, 21.24], [-6.86, -3.34, 19.18], [-2.04, -7.02, 29.34], [-2.44, -5.61, 27.32], [-7.64, -5.89, 25.29], [-1.92, -7.01, 23.24], [-2.33, -5.61, 21.23], [-7.57, -5.91, 19.24], [-3.88, -5.34, 29.34], [-4.29, -3.94, 27.32], [-2.85, -4.21, 25.29], [-3.79, -5.33, 23.25], [-4.19, -3.9, 21.25], [-2.71, -4.07, 19.32], [-0.94, -1.99, 29.34], [-1.34, -0.58, 27.32], [-6.53, -0.85, 25.29], [-0.82, -1.95, 23.24], [-1.16, -0.54, 21.11], [-6.42, -0.86, 18.77], [-2.78, -0.31, 29.34], [-4.84, -6.45, 27.32], [-3.4, -6.72, 25.29], [-2.64, -0.28, 23.24], [-4.69, -6.45, 21.15], [-3.26, -6.72, 18.99], [-6.28, -6.18, 29.34], [-6.68, -4.77, 27.32], [-5.24, -5.05, 25.29], [-6.16, -6.18, 23.23], [-6.55, -4.78, 21.23], [-5.05, -5.04, 19.13], [-3.33, -2.83, 29.34], [-3.73, -1.42, 27.32], [-2.3, -1.69, 25.29], [-3.22, -2.81, 23.26], [-3.54, -1.37, 21.22], [-2.11, -1.7, 19.11], [-5.17, -1.15, 29.34], [-7.24, -7.29, 27.32], [-4.14, -0.02, 25.29], [-5.04, -1.13, 23.24], [-7.09, -7.31, 21.15], [-5.63, -7.52, 19.08], [-5.73, -3.67, 29.34], [-6.13, -2.26, 27.32], [-4.69, -2.53, 25.29], [-5.64, -3.64, 23.26], [-5.99, -2.2, 21.2], [-4.52, -2.4, 19.25]], "largest_force_eV_per_A": 0.016}, "notes_on_the_results": {"warnings": ["TaP has few states at its Fermi level, which its faces, strain or doping can therefore move, and it's calculated without spin–orbit coupling."]}, "run_times": ["structure search with the learned potential PET-MAD and D3 (94 atoms): 110 s on 16 vCPUs (AMD EPYC).", "r²SCAN+rVV10 relaxation of a slab in our DFT code, 3 runs (40 to 94 atoms): 43 to 295 s each on 16 vCPUs (AMD EPYC, Intel Xeon).", "r²SCAN+rVV10 single point of a slab in our DFT code (94 atoms): 351 s on 60 vCPUs (Intel Xeon).", "r²SCAN+rVV10 single point of a slab in our DFT code, 2 runs (40 to 54 atoms): 42 to 158 s each on 16 vCPUs (AMD EPYC)."]}